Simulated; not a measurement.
{"formula": "Ni8Ga", "space_group": "I4/mmm", "property": "relaxed structure and formation energy", "method": {"name": "r²SCAN", "program": "dft", "known_error": "On magnetic metals in our tests, it missed measured formation enthalpies by 0.08 eV per atom and volumes by 2% on average. Its competing phases and elements may have used any of our builds. Put on one zero, their energies agreed within 0.13 meV per atom in nine of ten, but about one magnetic run in fifty ended in another state."}, "notes": ["A learned potential took the relaxation's first steps, and DFT finished it. No distortion of lower symmetry was looked for, except any that an order of spins or orbitals brings, so the crystal may be unstable against one.", "The hull is built from a list of measured and predicted phases of these elements, in the same method. Most of those were relaxed by a learned potential and then loosely by DFT, which in a few left the potential's cell as it was.", "In our tests the cohesive energies of 22 transition metals missed by 0.4 eV per atom on average, and a compound carries its elements' errors in proportion.", "The states at the Fermi level are averaged over about 0.1 eV.", "A label such as Ni1 counts that element's sites, in the structure's order.", "The formation energy is relative to ferromagnetic fcc Ni and α-Ga.", "Our list of phases has no other structure of this formula, so none was compared.", "r²SCAN can give a metal moments that are too large, or that the real one lacks, and can choose the wrong order."], "structure": {"cell": {"a": 7.421, "c": 3.512}, "sites": [["Ni", "8h", 0.3318, 0.3318, 0], ["Ni", "8i", 0.3355, 0, 0], ["Ga", "2a", 0, 0, 0]], "relaxed_in": "r²SCAN", "before_relaxation": {"source": "a calculated one from the Alexandria database", "space_group": "I4/mmm", "cell": {"a": 7.508, "c": 3.552}, "sites": [["Ni", "8h", 0.3316, 0.3316, 0], ["Ni", "8i", 0.3356, 0, 0], ["Ga", "2a", 0, 0, 0]]}}, "values": {"formation_energy_eV_per_atom": -0.099, "energy_above_hull_meV_per_atom": 25, "cohesive_energy_eV_per_atom": 4.55, "band_gap_eV": 0.0, "states_at_fermi_level_per_eV_per_atom": 0.91, "unenhanced_sommerfeld_coefficient_mJ_per_K2_per_mol_of_atoms": 2.14, "density_g_per_cm3": 9.26, "volume_Å3_per_atom": 10.75, "magnetic_order": "ferromagnetic", "kind_of_order_is_decided_in_this_method": true, "net_moment_μB_per_formula_unit": 4.18, "dimensions_of_bonding": 3, "is_polar": false, "nearest_neighbours_Å": {"Ni–Ni": 2.44, "Ni–Ga": 2.49}, "neighbours": {"Ni1": "10 Ni (4 at 2.46, 4 at 2.49 and 2 at 2.50 Å) and 2 Ga at 2.49 Å [cuboctahedron]", "Ni2": "11 Ni (1 at 2.44, 6 at 2.46 and 4 at 2.49 Å) and 1 Ga at 2.49 Å [cuboctahedron]", "Ga": "12 Ni at 2.49 Å [cuboctahedron]"}, "shortest_distances_of_other_pairs_Å": {"Ga–Ga": 3.51}, "lowest_mixture_of_other_formulas": [{"formula": "Ni", "share_of_atoms": 0.556}, {"formula": "Ni3Ga", "space_group": "Pm-3m", "share_of_atoms": 0.444, "formation_energy_eV_per_atom": -0.278, "structure_is_from": "the Materials Project"}], "energy_above_that_mixture_meV_per_atom": 25}, "notes_on_the_results": {"notes": ["The relaxed crystal is itself among the listed phases, one from Alexandria."]}, "run_times": {"relaxation_and_ground_state": ["The learned potential PET-OMat, first guess at the structure, which DFT may not use (9 atoms): 8 s on 4 vCPUs (AMD EPYC).", "r²SCAN single point, 6 runs (9 atoms): from 9 s (648 k-points, light settings) to 28 s (1,029 k-points, spin-polarised) on 4 vCPUs (AMD EPYC), summing to 1.7 min.", "r²SCAN single point, 8 runs (spin-polarised): from 10 s (9 atoms, 648 k-points, light settings) to 29 s (18 atoms, 450 k-points) on 16 vCPUs (AMD EPYC), summing to 2.3 min.", "r²SCAN relaxation, 2 runs (spin-polarised, 5 steps): 13 s (9 atoms, 375 k-points) and 22 s (18 atoms, 192 k-points) on 16 vCPUs (AMD EPYC).", "r²SCAN single point (9 atoms, 648 k-points, spin-polarised, light settings): 2.2 min on 16 vCPUs (AMD EPYC).", "r²SCAN single point with band energies (9 atoms, 1,029 k-points, bands at 229 k-points, spin-polarised): 18 s on 16 vCPUs (AMD EPYC).", "Together these used 94 vCPU-minutes."]}}